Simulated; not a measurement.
{"formula": "Sc5Pd6Al", "space_group": "Immm", "property": "relaxed structure and formation energy", "method": {"name": "r²SCAN", "program": "dft", "known_error": "On alloys and other crystals with few anions or none in our tests, it missed measured formation enthalpies by 0.05 eV per atom and volumes by 1.5% on average. Its competing phases and elements may have used any of our builds. Put on one zero, their energies agreed within 0.13 meV per atom in nine of ten, but about one magnetic run in fifty ended in another state."}, "notes": ["A learned potential took the relaxation's first steps, and DFT finished it. No distortion of lower symmetry was looked for, except any that an order of spins or orbitals brings, so the crystal may be unstable against one.", "The hull is built from a list of measured and predicted phases of these elements, in the same method. Most of those were relaxed by a learned potential and then loosely by DFT, which in a few left the potential's cell as it was.", "In our tests the cohesive energies of 22 transition metals missed by 0.4 eV per atom on average, and a compound carries its elements' errors in proportion.", "The states at the Fermi level are averaged over about 0.1 eV.", "A label such as Sc1 counts that element's sites, in the structure's order.", "The formation energy is relative to hcp Sc (ferromagnetic in r²SCAN, unlike the real metal; the moments lower that metal by about 40 meV per Sc atom), fcc Pd (ferromagnetic in r²SCAN, unlike the real metal; the moments lower that metal by about 10 meV per Pd atom) and fcc Al.", "Our list of phases has no other structure of this formula, so none was compared."], "structure": {"cell": {"a": 4.609, "b": 6.499, "c": 13.812}, "sites": [["Sc", "2a", 0, 0, 0], ["Sc", "4i", 0, 0, 0.3366], ["Sc", "4j", 0.5, 0, 0.168], ["Pd", "4h", 0, 0.2473, 0.5], ["Pd", "8l", 0, 0.2549, 0.1624], ["Al", "2d", 0.5, 0, 0.5]], "relaxed_in": "r²SCAN", "before_relaxation": {"source": "a calculated one from the Alexandria database", "space_group": "Immm", "cell": {"a": 4.626, "b": 6.571, "c": 13.86}, "sites": [["Sc", "2a", 0, 0, 0], ["Sc", "4i", 0, 0, 0.3367], ["Sc", "4j", 0.5, 0, 0.1677], ["Pd", "4h", 0, 0.2488, 0.5], ["Pd", "8l", 0, 0.255, 0.163], ["Al", "2d", 0.5, 0, 0.5]]}}, "values": {"formation_energy_eV_per_atom": -0.902, "energy_above_hull_meV_per_atom": 24, "cohesive_energy_eV_per_atom": 4.93, "band_gap_eV": 0.0, "states_at_fermi_level_per_eV_per_atom": 0.55, "unenhanced_sommerfeld_coefficient_mJ_per_K2_per_mol_of_atoms": 1.3, "density_g_per_cm3": 7.15, "volume_Å3_per_atom": 17.24, "magnetic_order": "none", "dimensions_of_bonding": 3, "is_polar": false, "nearest_neighbours_Å": {"Pd–Al": 2.75, "Sc–Pd": 2.77}, "neighbours": {"Sc1": "8 Pd (4 at 2.79 and 4 at 2.83 Å), 2 Al at 3.25 Å and 4 Sc at 3.27 Å", "Sc2": "8 Pd (2 at 2.77, 4 at 2.80 and 2 at 2.92 Å), 2 Al at 3.23 Å and 4 Sc (2 at 3.25 and 2 at 3.28 Å)", "Sc3": "8 Pd (2 at 2.83 and 6 at 2.84 Å) and 6 Sc (2 at 3.25, 2 at 3.27 and 2 at 3.28 Å)", "Pd1": "6 Sc (2 at 2.77, 2 at 2.83 and 2 at 2.84 Å), 2 Al at 2.81 Å and 6 Pd (1 at 3.21, 4 at 3.22 and 1 at 3.28 Å)", "Pd2": "1 Al at 2.75 Å, 7 Sc at 2.79 to 2.92 Å and 6 Pd at 3.19 to 3.34 Å", "Al": "8 Pd (4 at 2.75 and 4 at 2.81 Å) and 6 Sc (4 at 3.23 and 2 at 3.25 Å)"}, "lowest_mixture_of_other_formulas": [{"formula": "ScPd", "space_group": "Pm-3m", "share_of_atoms": 0.667, "formation_energy_eV_per_atom": -0.908, "structure_is_from": "the Materials Project"}, {"formula": "ScPd2Al", "space_group": "Fm-3m", "share_of_atoms": 0.333, "formation_energy_eV_per_atom": -0.965, "structure_is_from": "the Materials Project"}], "energy_above_that_mixture_meV_per_atom": 24}, "notes_on_the_results": {"notes": ["The relaxed crystal is itself among the listed phases, one from Alexandria.", "No lower state came from starting with parallel or opposed spins."]}, "run_times": {"relaxation_and_ground_state": ["The learned potential PET-MAD, first guess at the structure, which DFT may not use (12 atoms): 13 s on 4 vCPUs (AMD EPYC).", "r²SCAN single point, 9 runs (12 atoms): from 14 s (160 k-points, light settings) to 30 s (160 k-points, spin-polarised, light settings) on 4 vCPUs (AMD EPYC), summing to 3.1 min.", "r²SCAN single point, 2 runs: 11 s (12 atoms, 480 k-points) and 19 s (24 atoms, 80 k-points, spin-polarised, light settings) on 16 vCPUs (AMD EPYC).", "r²SCAN relaxation, 2 runs (12 atoms): 13 s (192 k-points, 5 steps) and 29 s (480 k-points, 4 steps) on 16 vCPUs (AMD EPYC).", "r²SCAN single point with band energies (12 atoms, 240 k-points, bands at 175 k-points): 13 s on 16 vCPUs (AMD EPYC).", "Together these used 36 vCPU-minutes."]}}